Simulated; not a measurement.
{"formula": "Ba3Sr2Ir", "space_group": "C2/c", "property": "magnetic ground state among collinear orders", "method": {"name": "r²SCAN+rVV10", "program": "dft", "known_error": "On metals with no moment on V to Ni or in an f shell in our tests, it told rightly whether a magnet has a net moment or is an antiferromagnet in 4 of 7, gave moments to 7 of 18 that have no magnetic order, and made weak magnets' moments several times too large. Its competing phases and elements may have used any of our builds. Put on one zero, their energies agreed within 0.13 meV per atom in nine of ten, but about one magnetic run in fifty ended in another state."}, "notes": ["The moments are spins alone, and a site's is that within a sphere whose radius is about 0.4 of its atom's shortest bond.", "A label such as Ba1 counts that element's sites, in the structure's order.", "The values with spin–orbit coupling rest on a further run, with no atom moved and the spins started along c. All the others leave it out.", "r²SCAN+rVV10 can give a metal moments that are too large, or that the real one lacks, and can choose the wrong order."], "caution": "Some of these results are doubtful; see the notes after them.", "values": {"magnetic_order": "ferromagnetic", "kind_of_order_is_decided_in_this_method": false, "net_moment_μB_per_formula_unit": 0.22, "magnetisation_T": 0.009, "site_moments_μB": {"Ba1": 0.05}, "spin_polarisation_at_fermi_level_percent": -10, "with_spin_orbit": {"net_spin_moment_μB_per_formula_unit": 0.26}, "without_it_on_the_same_k_points": {"net_spin_moment_μB_per_formula_unit": 0.25}, "list_of_orders": [{"order": "parallel spins", "energy_meV_per_magnetic_atom": 0}, {"order": "no moments", "energy_meV_per_magnetic_atom": 35}]}, "structure": {"cell": {"a": 13.427, "b": 9.387, "c": 9.961, "beta": 107.95}, "sites": [["Ba", "4e", 0, 0.0974, 0.25], ["Ba", "8f", 0.0246, 0.3212, 0.95], ["Sr", "8f", 0.2323, 0.4269, 0.3443], ["Ir", "4e", 0, 0.4165, 0.25]], "relaxed_in": "r²SCAN+rVV10", "starting_structure": "a calculated one from the Alexandria database"}, "ground_state": {"method": "r²SCAN+rVV10", "program": "dft", "energy_above_hull_meV_per_atom": 60}, "notes_on_the_results": {"notes": ["By their coarse meshes of k-points, the list's energies can be several meV off.", "The polarisation is averaged over about 0.1 eV, and is negative since it favours the minority spin.", "The magnetic order is undecided, since no order with opposed spins was tried. The values are for parallel spins.", "This is the lowest state found from two collinear starts. The list's distances and energies, per magnetic atom, are from rougher runs with fewer k-points, on the structure relaxed from parallel spins. With the two compared states relaxed and with the full k-points, the best other state lies 32 meV per magnetic atom higher. Most of the moment lies outside the spheres of the atoms that count as magnetic, so these energies aren't couplings between those atoms' spins. The atoms that count as magnetic here are 1/3 of the Ba."]}}